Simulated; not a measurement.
{"formula": "Cu2MgGeTe4", "space_group": "I-42m", "property": "point defect", "of": {"defect": "Cu vacancy"}, "method": {"name": "r²SCAN+rVV10 supercell at one k-point, searched from several starting structures in PBEsol, corrected for its size, and set against HSE06's band edges", "program": "VASP 6.6.1, with our DFT code for the band edges and the permittivity, and pydefect 0.10.1 for the correction", "known_error": "This sort of defect wasn't checked systematically, but donors' levels deeper than 0.1 eV were 0.4 eV from measured ones on average, and anion vacancies' 0.6 eV; formation energies were 0.5 eV off for Schottky and Frenkel pairs, nearly all in halides, and a like calculation of neutral oxygen vacancies was 0.8 eV off."}, "notes": ["The remaining notes are on the crystal's structure and ground state.", "The ground state's two gaps alone don't show whether spin–orbit coupling has inverted the bands.", "r²SCAN+rVV10 puts Cu's and Ag's filled d levels too high, so such a compound's gap is typically 0.6 to 1.1 eV too narrow, and can close.", "With spin–orbit coupling a gap in r²SCAN+rVV10 is usually too narrow, unless the bands are inverted, so it needn't be nearer the real one than the gap without."], "caution": "Some of these results are doubtful; see the notes after them.", "structure": {"cell": {"a": 6.142, "c": 11.887}, "sites": [["Cu", "4d", 0, 0.5, 0.25], ["Mg", "2a", 0, 0, 0], ["Ge", "2b", 0, 0, 0.5], ["Te", "8i", 0.2379, 0.2379, 0.3636]], "relaxed_in": "r²SCAN+rVV10", "starting_structure": "a calculated one from the Alexandria database"}, "values": {"host_band_gap_eV": 0.88, "stable_charges": [0, -1], "transition_levels": [{"charges": "0/-1", "above_valence_band_eV": 0.05, "below_conduction_band_eV": 0.83, "kind": "shallow acceptor"}], "formation_energy_with_fermi_level_at_valence_band_top_eV": {"0": 0.49, "-1": 0.54}, "formation_energy_with_fermi_level_in_mid_gap_eV": 0.1, "growth_for_these_energies": {"favours_the_defect": "most", "chemical_potentials_from_elements_at_0_K_eV": {"Cu": -0.18}, "in_equilibrium_with": ["the phases into which the crystal would decompose, in its place", "solid GeTe from Alexandria", "solid MgTe from the Materials Project", "solid Cu₃GeTe₄ (structure by analogy)", "solid MgTe₂ from the Materials Project"]}, "opposite_growth": {"chemical_potentials_from_elements_at_0_K_eV": {"Cu": -0.13}, "in_equilibrium_with": ["the phases into which the crystal would decompose, in its place", "elemental Ge", "solid GeTe from Alexandria", "solid Cu₃GeTe₄ (structure by analogy)"], "adds_to_formation_energy_eV": 0.05}}, "ground_state": {"method": "r²SCAN+rVV10", "program": "our DFT code", "energy_above_hull_meV_per_atom": 31, "magnetic_order": "none"}, "notes_on_the_results": {"notes": ["Charges from +1 to −1 were calculated, in a supercell of 48 atoms whose images lie 11.4 Å apart. There, at one mean-value k-point, away from Γ, VASP relaxed six defect structures with PBEsol, and then, with r²SCAN+rVV10, the best at each charge that the defect held. A relaxation stops, often at its first step in the second functional, once it is predicted to gain under 4 meV more in the first or 8 meV in the second, and that gain is counted. One that runs out of steps may have up to 50 meV left. The size correction (after Kumagai and Oba) uses a static permittivity of 11.1 to 12.3 by axis, from our DFT code's perturbation theory with r²SCAN. That functional gives this crystal a direct gap of only 0.43 eV, so the permittivity is a rough one, from a coarse k-mesh that avoids the points of high symmetry.", "Aligned by the mean electrostatic potential, HSE06's valence-band top lies 0.41 eV below r²SCAN+rVV10's, and its conduction-band bottom 0.10 eV above r²SCAN+rVV10's, whose gap is 0.36 eV with the supercell's settings. These values leave out spin–orbit coupling, which narrows the ground state's gap by 0.15 eV. Unless it is said below, a deep level stays put while those edges move, so its depth changes by that edge's shift.", "The level (0/−1) is shallow: no deeper state of its hole was found by a search that began in PBEsol, and a hydrogen-like model with a calculated band mass of 0.45 free-electron masses binds it by roughly 0.046 eV.", "At a charge of −1, its 4 nearest Te (at first 2.56 Å away) move about 0.15 Å inwards.", "These energies put the crystal 31 meV per atom above its competing phases of other formulas, so it is taken as level with them, which narrows the chemical potentials' range or fixes them.", "With the Fermi level less than 0.34 eV below the conduction-band bottom its energy is below zero, so it would form until it had pushed the Fermi level back."]}, "run_times": {"this_property": ["Our DFT code, r²SCAN single point, 2 runs (8 atoms): 12 s (75 k-points) and 17 s (200 k-points) on 4 vCPUs (Intel Xeon 6975P-C).", "Our DFT code, r²SCAN single point with band energies, 3 runs (8 atoms): from 18 s (75 k-points, bands at 4 k-points) to 72 s (5×5×5 k-mesh, bands at 70 k-points) on 4 vCPUs, summing to 1.9 min.", "Our DFT code, HSE06 single point with band energies (8 atoms, 75 k-points, bands at 2 k-points): 58 s on 16 vCPUs (AMD EPYC).", "Our DFT code, HSE06 single point (8 atoms, 75 k-points): 30 s on 16 vCPUs (AMD EPYC).", "Our DFT code, r²SCAN DFPT permittivity and Born charges with their ground state (8 atoms, 32 k-points): 7.1 min on 4 vCPUs (Intel Xeon 6975P-C).", "Our DFT code, r²SCAN DFPT Γ-point phonons with their ground state (8 atoms, 32 k-points): 16 min on 4 vCPUs (AMD EPYC 9R45).", "pydefect, finite-size charge corrections, 5 runs: 2 to 3 s each on 4 vCPUs (AMD EPYC), summing to 12 s.", "Its runs, timed or not, include those on the perfect crystal, and any on an element, but not those behind its hull of competing phases."]}}